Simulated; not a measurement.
{"material": "amorphous Y₀.₇Zr₀.₃O₁.₄₁N₀.₁₆ on Si", "family": "amorphous insulators on silicon, germanium and other cubic channels", "design": {"channel": "Si", "host": "Y", "guest": "Zr", "share": 0.3, "nitrogen": 0.1}, "what": "one periodic stack of amorphous Y₀.₇Zr₀.₃O₁.₄₁N₀.₁₆ and Si(001), with two interfaces", "formula": "Y30Zr13N8O75Si88", "method": "A stack is periodic, with two abrupt interfaces on Si(001), and has no native oxide, interlayer, hydrogen or fixed charge. The insulator has just enough extra anions to take the electrons of the faces' cut bonds. The insulator was melted and quenched between the faces by the learned potential PET-MAD, with every mass set to 25 u, under restraints that keep the channel whole, its back bonds free of anions, the anions apart and the film unpolarised. Then r²SCAN relaxed it for up to about eight steps at one k-point, with the channel's inner planes held, and lined up the two sides by the potentials at their atoms. The insulator's edges are medians over 6 cells of the glass alone, which PET-MAD quenched and r²SCAN relaxed. They are from PBE0 with 1/ε∞ of exact exchange, in one snapshot of PET-MAD's zero-point and 300 K vibrations. The channel's edges are HSE06's at r²SCAN's lattice, with the valence edge raised as spin–orbit coupling raises r²SCAN's. The code is our DFT code, but for the channel's lattice and spin–orbit shift and the glass's ε∞, which are VASP's.", "check_against_measurements": {"summary": "This method failed its check, against internal photoemission from one group on 12 channels and photoemission from seven groups on silicon. Between channels, a change in the insulator's conduction edge over the channel's valence edge was 0.68 eV off (root mean square), where 0.5 was allowed and predicting no change gives 0.70. A change of insulator was 0.69 eV off for electrons, against 0.64, and 0.87 for holes, against 0.92. Without silica, both were about twice as far off as predicting no change. Against internal photoemission, the conduction edges of insulators other than silica lay 0.5 eV too low on silicon, on average, and 0.5 eV too high on germanium. Barriers for holes were 0.7 eV too high on average, and Al₂O₃'s and HfO₂'s on silicon 0.9 to 2.3 eV too high. Nine of the alloy channels weren't compared, SiGe among them. The channel's gap, which the barrier for electrons subtracts, is unchecked, as are the density, the permittivity and the bonds.", "properties": {}}, "caveats": ["The potential feels no long-range field, and it sets where the ions near the interface end up, and so the interface's dipole. Melting eight pairs again in r²SCAN moved their mean barriers by up to 0.7 eV, and the standard errors leave that out.", "A stack has a gap if r²SCAN gives it over 0.3 eV at its one k-point. The others are averaged in, and the mean is unsound if they are the majority.", "By our own rule, a cell is partly crystallised if its cations' strongest Bragg peak is over half a perfect crystal's. Glassy ones have 0.15 to 0.4 of it, and some lie between.", "The hybrid's gaps of these glasses can miss those of real films by about 2 eV either way. Silica's is 9.9 eV against a measured 8.9 (Afanas'ev and Stesmans, 2000)."], "against_photoemission": "This very pair wasn't compared. In the check's Y₂O₃ on Si, the insulator's conduction edge over the channel's valence edge is 0.13 eV below the median of 2 series of measurements (whose values span 0.4 eV), and the barrier for holes is 0.14 eV below the median of 2 series of measurements (whose values span 0.8 eV). Nitrogen moves the valence edge, and this design may miss by another amount.", "this_stack": {"electron_barrier_ev": 0.929, "hole_barrier_ev": 2.791, "r2scan_gap_at_one_k_point_ev": 0.872}, "mean_of_all_stacks": {"electron_barrier_ev": 1.477, "hole_barrier_ev": 2.247, "percent_with_a_gap": 100.0}, "partly_crystallised": false, "strongest_bragg_peak_of_the_cations": 0.297, "mean_atom_of_the_channel_faces": {"bonds_to_insulator_anions": 2.062, "bonds_to_insulator_cations": 0.0, "bonds_along_the_face": 0.0, "share_with_under_four_bonds": 0.0}, "largest_force_left_ev_angstrom": 0.116, "quench_ps": 13.8, "structure_from_learned_potential": {"lattice_angstrom": [[10.88, 0.0, 0.0], [0.0, 10.88, 0.0], [0.0, 0.0, 30.559]], "sites_fractional": [["Si", 0.0167, 0.0256, 0.4441], ["Si", 0.2114, 0.243, 0.4438], ["Si", 0.9339, 0.5031, 0.4726], ["Si", 0.2507, 0.7742, 0.442], ["Si", 0.4517, 0.9857, 0.4469], ["Si", 0.7649, 0.2642, 0.4515], ["Si", 0.5229, 0.5206, 0.4421], ["Si", 0.7104, 0.7482, 0.4478], ["Si", 0.1057, 0.3856, 0.4005], ["Si", 0.3612, 0.1336, 0.4017], ["Si", 0.117, 0.8826, 0.3982], ["Si", 0.369, 0.6262, 0.4002], ["Si", 0.6309, 0.3736, 0.4023], ["Si", 0.8722, 0.1326, 0.4023], ["Si", 0.6087, 0.8856, 0.4018], ["Si", 0.8707, 0.6263, 0.4093], ["Si", 0.9987, 0.2517, 0.3556], ["Si", 0.2491, 0.0024, 0.355], ["Si", 0.994, 0.7455, 0.3586], ["Si", 0.2453, 0.4955, 0.3565], ["Si", 0.4992, 0.2503, 0.358], ["Si", 0.7476, 0.0022, 0.3581], ["Si", 0.4975, 0.7512, 0.3559], ["Si", 0.7544, 0.5024, 0.3583], ["Si", 0.125, 0.125, 0.3115], ["Si", 0.375, 0.375, 0.3115], ["Si", 0.125, 0.625, 0.3115], ["Si", 0.375, 0.875, 0.3115], ["Si", 0.625, 0.125, 0.3115], ["Si", 0.875, 0.375, 0.3115], ["Si", 0.625, 0.625, 0.3115], ["Si", 0.875, 0.875, 0.3115], ["Si", 0.0, 0.0, 0.267], ["Si", 0.25, 0.25, 0.267], ["Si", 0.0, 0.5, 0.267], ["Si", 0.25, 0.75, 0.267], ["Si", 0.5, 0.0, 0.267], ["Si", 0.75, 0.25, 0.267], ["Si", 0.5, 0.5, 0.267], ["Si", 0.75, 0.75, 0.267], ["Si", 0.125, 0.375, 0.2225], ["Si", 0.375, 0.125, 0.2225], ["Si", 0.125, 0.875, 0.2225], ["Si", 0.375, 0.625, 0.2225], ["Si", 0.625, 0.375, 0.2225], ["Si", 0.875, 0.125, 0.2225], ["Si", 0.625, 0.875, 0.2225], ["Si", 0.875, 0.625, 0.2225], ["Si", 0.0, 0.25, 0.178], ["Si", 0.25, 0.0, 0.178], ["Si", 0.0, 0.75, 0.178], ["Si", 0.25, 0.5, 0.178], ["Si", 0.5, 0.25, 0.178], ["Si", 0.75, 0.0, 0.178], ["Si", 0.5, 0.75, 0.178], ["Si", 0.75, 0.5, 0.178], ["Si", 0.125, 0.125, 0.1335], ["Si", 0.375, 0.375, 0.1335], ["Si", 0.125, 0.625, 0.1335], ["Si", 0.375, 0.875, 0.1335], ["Si", 0.625, 0.125, 0.1335], ["Si", 0.875, 0.375, 0.1335], ["Si", 0.625, 0.625, 0.1335], ["Si", 0.875, 0.875, 0.1335], ["Si", 0.9984, 0.0043, 0.088], ["Si", 0.2493, 0.2547, 0.0857], ["Si", 0.008, 0.4922, 0.0909], ["Si", 0.2529, 0.7453, 0.0913], ["Si", 0.5058, 0.0052, 0.0861], ["Si", 0.7533, 0.2443, 0.0858], ["Si", 0.498, 0.5024, 0.0864], ["Si", 0.7487, 0.7489, 0.0891], ["Si", 0.1191, 0.3778, 0.0381], ["Si", 0.3892, 0.1455, 0.041], ["Si", 0.1326, 0.8747, 0.0501], ["Si", 0.3626, 0.6261, 0.0407], ["Si", 0.6375, 0.3855, 0.0435], ["Si", 0.8776, 0.1168, 0.036], ["Si", 0.6347, 0.8758, 0.0408], ["Si", 0.8897, 0.6247, 0.0513], ["Si", 0.9734, 0.2733, 0.9908], ["Si", 0.2661, 0.9949, 0.009], ["Si", 0.0084, 0.7492, 0.0062], ["Si", 0.2043, 0.5368, 0.9919], ["Si", 0.5197, 0.2807, 0.9918], ["Si", 0.8019, 0.942, 0.9919], ["Si", 0.4699, 0.7809, 0.003], ["Si", 0.7892, 0.4973, 0.0029], ["O", 0.183, 0.7126, 0.4842], ["O", 0.1771, 0.953, 0.5545], ["N", 0.8513, 0.4203, 0.7099], ["O", 0.0009, 0.6642, 0.7302], ["O", 0.3888, 0.6651, 0.5348], ["Zr", 0.8257, 0.6069, 0.7124], ["O", 0.5373, 0.9563, 0.8844], ["Y", 0.3842, 0.3667, 0.891], ["O", 0.5666, 0.0421, 0.7929], ["O", 0.3164, 0.2484, 0.5734], ["O", 0.5963, 0.1756, 0.9651], ["O", 0.4744, 0.5306, 0.8632], ["Y", 0.6956, 0.868, 0.6364], ["Y", 0.3587, 0.6424, 0.8204], ["N", 0.7812, 0.302, 0.6335], ["O", 0.7166, 0.1921, 0.4958], ["O", 0.4764, 0.4101, 0.6181], ["Y", 0.0593, 0.7349, 0.6572], ["O", 0.1373, 0.369, 0.7623], ["O", 0.8528, 0.3713, 0.4754], ["O", 0.9747, 0.1857, 0.6979], ["O", 0.0023, 0.9857, 0.889], ["Zr", 0.951, 0.39, 0.6488], ["O", 0.3655, 0.8918, 0.9854], ["O", 0.2145, 0.4681, 0.8496], ["O", 0.3202, 0.3008, 0.6816], ["O", 0.1118, 0.303, 0.6275], ["O", 0.809, 0.1656, 0.7663], ["O", 0.1733, 0.0587, 0.9744], ["O", 0.6762, 0.6946, 0.8719], ["Y", 0.9371, 0.3243, 0.7663], ["Y", 0.9297, 0.0459, 0.8268], ["Y", 0.9284, 0.9725, 0.712], ["O", 0.28, 0.0031, 0.8953], ["Y", 0.6554, 0.2363, 0.8113], ["O", 0.1887, 0.0886, 0.8086], ["O", 0.5601, 0.8833, 0.5739], ["Y", 0.1201, 0.321, 0.5485], ["Zr", 0.9742, 0.7275, 0.7992], ["O", 0.138, 0.5419, 0.6673], ["Zr", 0.989, 0.9896, 0.5516], ["O", 0.8604, 0.8039, 0.6762], ["Y", 0.7998, 0.2881, 0.5582], ["O", 0.8702, 0.3834, 0.9795], ["Y", 0.4921, 0.6878, 0.723], ["O", 0.5568, 0.1637, 0.5732], ["Y", 0.4685, 0.2116, 0.6409], ["O", 0.1118, 0.9439, 0.6817], ["O", 0.8018, 0.6442, 0.7796], ["Zr", 0.1379, 0.5901, 0.8913], ["Y", 0.3569, 0.0543, 0.5592], ["O", 0.2491, 0.772, 0.6277], ["Y", 0.6115, 0.8491, 0.8272], ["O", 0.3316, 0.0566, 0.6317], ["Y", 0.3872, 0.0722, 0.8381], ["Zr", 0.8866, 0.6136, 0.5727], ["O", 0.4801, 0.0375, 0.4962], ["Y", 0.2677, 0.5255, 0.4922], ["O", 0.2321, 0.4869, 0.9424], ["O", 0.1622, 0.6931, 0.7953], ["N", 0.909, 0.8344, 0.9767], ["O", 0.4642, 0.4545, 0.4852], ["Y", 0.2695, 0.439, 0.6289], ["O", 0.8658, 0.5944, 0.5084], ["O", 0.1191, 0.1292, 0.4608], ["O", 0.98, 0.1692, 0.5528], ["Zr", 0.1844, 0.276, 0.8195], ["Y", 0.4266, 0.3436, 0.7448], ["O", 0.2694, 0.7051, 0.8846], ["Y", 0.175, 0.1536, 0.6773], ["O", 0.0022, 0.2483, 0.8363], ["O", 0.6113, 0.6334, 0.4627], ["O", 0.9419, 0.429, 0.5771], ["N", 0.9986, 0.9035, 0.7778], ["O", 0.5021, 0.7298, 0.9541], ["Y", 0.3811, 0.8482, 0.9105], ["N", 0.5701, 0.2165, 0.7075], ["O", 0.6641, 0.4356, 0.5584], ["Zr", 0.7589, 0.2164, 0.6943], ["O", 0.2335, 0.2351, 0.8837], ["Y", 0.8569, 0.8075, 0.9017], ["O", 0.8201, 0.9658, 0.5787], ["O", 0.065, 0.4667, 0.4942], ["O", 0.37, 0.2669, 0.8062], ["O", 0.2901, 0.7624, 0.7193], ["O", 0.5192, 0.2058, 0.8723], ["Zr", 0.3295, 0.8949, 0.6713], ["Y", 0.4868, 0.342, 0.5452], ["Zr", 0.1291, 0.0969, 0.9131], ["O", 0.3716, 0.5363, 0.7494], ["O", 0.2586, 0.306, 0.4896], ["O", 0.3558, 0.8726, 0.4587], ["O", 0.477, 0.3848, 0.9556], ["Y", 0.5774, 0.705, 0.538], ["O", 0.7465, 0.9721, 0.9427], ["Y", 0.2185, 0.7462, 0.5586], ["O", 0.7972, 0.9022, 0.8415], ["Zr", 0.5289, 0.0322, 0.7272], ["O", 0.7717, 0.1721, 0.8697], ["O", 0.7052, 0.8227, 0.4952], ["Zr", 0.6761, 0.5382, 0.8231], ["Y", 0.6605, 0.4859, 0.6289], ["O", 0.5877, 0.4107, 0.7856], ["O", 0.7416, 0.0328, 0.6832], ["O", 0.2212, 0.4996, 0.5626], ["Y", 0.6622, 0.0067, 0.5306], ["O", 0.6952, 0.4372, 0.8818], ["N", 0.3431, 0.0333, 0.724], ["Y", 0.8702, 0.3442, 0.884], ["O", 0.9578, 0.9656, 0.4889], ["O", 0.7148, 0.672, 0.5924], ["Y", 0.2152, 0.9025, 0.7716], ["O", 0.7521, 0.5851, 0.9629], ["Zr", 0.639, 0.0967, 0.909], ["Y", 0.594, 0.5689, 0.9232], ["O", 0.6471, 0.6109, 0.6872], ["O", 0.8197, 0.4052, 0.8155], ["O", 0.014, 0.7438, 0.5823], ["N", 0.5195, 0.8735, 0.6849], ["O", 0.0061, 0.2388, 0.9394], ["O", 0.8932, 0.5732, 0.6429], ["N", 0.9799, 0.6667, 0.8675], ["Y", 0.1762, 0.5622, 0.7373], ["O", 0.1006, 0.6498, 0.9764], ["O", 0.3798, 0.8583, 0.8204], ["O", 0.5521, 0.6829, 0.7905]]}, "structure_after_r2scan": {"lattice_angstrom": [[10.88, 0.0, 0.0], [0.0, 10.88, 0.0], [0.0, 0.0, 30.559]], "sites_fractional": [["Si", 0.0166, 0.0283, 0.4433], ["Si", 0.2103, 0.245, 0.4426], ["Si", 0.9296, 0.5055, 0.474], ["Si", 0.2518, 0.7739, 0.4426], ["Si", 0.4511, 0.9858, 0.4462], ["Si", 0.7653, 0.2659, 0.4509], ["Si", 0.5198, 0.5208, 0.4421], ["Si", 0.7077, 0.7485, 0.4474], ["Si", 0.1024, 0.3908, 0.4007], ["Si", 0.3605, 0.1345, 0.402], ["Si", 0.118, 0.8828, 0.3987], ["Si", 0.3672, 0.6257, 0.3999], ["Si", 0.6294, 0.3748, 0.4024], ["Si", 0.8723, 0.1347, 0.4015], ["Si", 0.6078, 0.8863, 0.4013], ["Si", 0.8697, 0.6278, 0.4114], ["Si", 0.0013, 0.2529, 0.3552], ["Si", 0.2493, 0.0024, 0.355], ["Si", 0.994, 0.7448, 0.3591], ["Si", 0.2448, 0.4935, 0.3561], ["Si", 0.4992, 0.2501, 0.3577], ["Si", 0.7477, 0.0021, 0.3576], ["Si", 0.4968, 0.7506, 0.3557], ["Si", 0.7558, 0.5033, 0.3587], ["Si", 0.125, 0.125, 0.3115], ["Si", 0.375, 0.375, 0.3115], ["Si", 0.125, 0.625, 0.3115], ["Si", 0.375, 0.875, 0.3115], ["Si", 0.625, 0.125, 0.3115], ["Si", 0.875, 0.375, 0.3115], ["Si", 0.625, 0.625, 0.3115], ["Si", 0.875, 0.875, 0.3115], ["Si", 0.0, 0.0, 0.267], ["Si", 0.25, 0.25, 0.267], ["Si", 0.0, 0.5, 0.267], ["Si", 0.25, 0.75, 0.267], ["Si", 0.5, 0.0, 0.267], ["Si", 0.75, 0.25, 0.267], ["Si", 0.5, 0.5, 0.267], ["Si", 0.75, 0.75, 0.267], ["Si", 0.125, 0.375, 0.2225], ["Si", 0.375, 0.125, 0.2225], ["Si", 0.125, 0.875, 0.2225], ["Si", 0.375, 0.625, 0.2225], ["Si", 0.625, 0.375, 0.2225], ["Si", 0.875, 0.125, 0.2225], ["Si", 0.625, 0.875, 0.2225], ["Si", 0.875, 0.625, 0.2225], ["Si", 0.0, 0.25, 0.178], ["Si", 0.25, 0.0, 0.178], ["Si", 0.0, 0.75, 0.178], ["Si", 0.25, 0.5, 0.178], ["Si", 0.5, 0.25, 0.178], ["Si", 0.75, 0.0, 0.178], ["Si", 0.5, 0.75, 0.178], ["Si", 0.75, 0.5, 0.178], ["Si", 0.125, 0.125, 0.1335], ["Si", 0.375, 0.375, 0.1335], ["Si", 0.125, 0.625, 0.1335], ["Si", 0.375, 0.875, 0.1335], ["Si", 0.625, 0.125, 0.1335], ["Si", 0.875, 0.375, 0.1335], ["Si", 0.625, 0.625, 0.1335], ["Si", 0.875, 0.875, 0.1335], ["Si", 0.9985, 0.0048, 0.0881], ["Si", 0.2519, 0.2518, 0.0858], ["Si", 0.0073, 0.4903, 0.0912], ["Si", 0.2543, 0.7433, 0.0918], ["Si", 0.5081, 0.0032, 0.0861], ["Si", 0.7533, 0.245, 0.0846], ["Si", 0.4996, 0.5, 0.0859], ["Si", 0.7478, 0.7484, 0.0895], ["Si", 0.1192, 0.3735, 0.039], ["Si", 0.3927, 0.1422, 0.0407], ["Si", 0.1354, 0.8756, 0.0519], ["Si", 0.3627, 0.6217, 0.041], ["Si", 0.6373, 0.3862, 0.04], ["Si", 0.8766, 0.1142, 0.0347], ["Si", 0.6347, 0.8723, 0.04], ["Si", 0.8882, 0.6238, 0.0521], ["Si", 0.9744, 0.2713, 0.9911], ["Si", 0.2724, 0.9881, 0.0102], ["Si", 0.0121, 0.7488, 0.0097], ["Si", 0.2005, 0.5337, 0.9944], ["Si", 0.5212, 0.2697, 0.9901], ["Si", 0.8038, 0.9346, 0.9915], ["Si", 0.4713, 0.7732, 0.0029], ["Si", 0.7946, 0.501, 0.0003], ["O", 0.1836, 0.713, 0.4849], ["O", 0.1754, 0.945, 0.5561], ["N", 0.8544, 0.4026, 0.7116], ["O", 0.9941, 0.6507, 0.7329], ["O", 0.3862, 0.664, 0.5361], ["Zr", 0.8233, 0.5862, 0.7149], ["O", 0.5482, 0.933, 0.8815], ["Y", 0.4025, 0.339, 0.883], ["O", 0.5821, 0.0114, 0.7906], ["O", 0.3195, 0.2311, 0.5729], ["O", 0.5991, 0.1646, 0.9633], ["O", 0.4824, 0.5155, 0.8631], ["Y", 0.7005, 0.8602, 0.6352], ["Y", 0.3588, 0.6278, 0.8213], ["N", 0.7779, 0.2972, 0.6335], ["O", 0.7165, 0.1903, 0.4946], ["O", 0.4727, 0.4026, 0.6186], ["Y", 0.058, 0.7266, 0.6607], ["O", 0.1391, 0.351, 0.763], ["O", 0.8517, 0.3712, 0.4763], ["O", 0.9768, 0.1753, 0.6955], ["O", 0.0256, 0.9798, 0.8898], ["Zr", 0.9523, 0.3817, 0.6489], ["O", 0.3683, 0.884, 0.9853], ["O", 0.2303, 0.455, 0.8458], ["O", 0.3191, 0.2856, 0.681], ["O", 0.1124, 0.2938, 0.6263], ["O", 0.8161, 0.1411, 0.7635], ["O", 0.1789, 0.0499, 0.9756], ["O", 0.6721, 0.6699, 0.8741], ["Y", 0.9401, 0.3008, 0.7661], ["Y", 0.9376, 0.0218, 0.8311], ["Y", 0.9251, 0.9665, 0.714], ["O", 0.3015, 0.0065, 0.8963], ["Y", 0.6643, 0.2126, 0.8087], ["O", 0.1915, 0.0699, 0.8096], ["O", 0.5512, 0.8858, 0.5717], ["Y", 0.1206, 0.3139, 0.5473], ["Zr", 0.961, 0.7167, 0.8041], ["O", 0.1272, 0.5253, 0.6692], ["Zr", 0.9886, 0.9862, 0.5506], ["O", 0.8622, 0.7989, 0.6765], ["Y", 0.7959, 0.2841, 0.5574], ["O", 0.8752, 0.3851, 0.9782], ["Y", 0.4894, 0.6708, 0.7241], ["O", 0.5647, 0.1613, 0.573], ["Y", 0.4697, 0.2036, 0.6394], ["O", 0.1145, 0.9341, 0.6851], ["O", 0.7964, 0.6239, 0.783], ["Zr", 0.1462, 0.5652, 0.8899], ["Y", 0.3636, 0.0366, 0.5597], ["O", 0.2488, 0.7589, 0.6297], ["Y", 0.6304, 0.8228, 0.8275], ["O", 0.337, 0.0422, 0.6329], ["Y", 0.3954, 0.0448, 0.8325], ["Zr", 0.8829, 0.6062, 0.5747], ["O", 0.4815, 0.0395, 0.4954], ["Y", 0.2645, 0.5238, 0.492], ["O", 0.2214, 0.481, 0.9449], ["O", 0.156, 0.6796, 0.7982], ["N", 0.9112, 0.8269, 0.9785], ["O", 0.463, 0.4554, 0.4858], ["Y", 0.2664, 0.4308, 0.6301], ["O", 0.8589, 0.593, 0.5111], ["O", 0.1161, 0.1333, 0.4612], ["O", 0.9774, 0.1648, 0.553], ["Zr", 0.1857, 0.2566, 0.8198], ["Y", 0.4228, 0.327, 0.7452], ["O", 0.2728, 0.689, 0.8857], ["Y", 0.1739, 0.1418, 0.6747], ["O", 0.0032, 0.2311, 0.8356], ["O", 0.6075, 0.6345, 0.4624], ["O", 0.9414, 0.423, 0.5783], ["N", 0.9972, 0.8896, 0.778], ["O", 0.5036, 0.7185, 0.9541], ["Y", 0.383, 0.8369, 0.9093], ["N", 0.5706, 0.2044, 0.7075], ["O", 0.6601, 0.4304, 0.5585], ["Zr", 0.7583, 0.2075, 0.6925], ["O", 0.2303, 0.2382, 0.8847], ["Y", 0.8444, 0.7475, 0.9093], ["O", 0.8205, 0.9568, 0.5777], ["O", 0.0611, 0.4706, 0.4962], ["O", 0.3715, 0.2453, 0.8065], ["O", 0.285, 0.7446, 0.7198], ["O", 0.528, 0.1811, 0.8676], ["Zr", 0.3318, 0.882, 0.6732], ["Y", 0.4815, 0.3341, 0.5442], ["Zr", 0.1425, 0.0927, 0.9148], ["O", 0.3681, 0.5204, 0.7491], ["O", 0.2582, 0.3073, 0.4889], ["O", 0.3568, 0.8723, 0.4598], ["O", 0.4739, 0.3669, 0.9517], ["Y", 0.5748, 0.7031, 0.5376], ["O", 0.7466, 0.9536, 0.9417], ["Y", 0.2145, 0.7386, 0.5605], ["O", 0.8279, 0.8462, 0.8425], ["Zr", 0.5372, 0.0147, 0.7256], ["O", 0.7763, 0.1438, 0.8684], ["O", 0.7019, 0.8224, 0.495], ["Zr", 0.671, 0.5133, 0.8258], ["Y", 0.6569, 0.4798, 0.6285], ["O", 0.5806, 0.3877, 0.7885], ["O", 0.7386, 0.0231, 0.6816], ["O", 0.2266, 0.487, 0.563], ["Y", 0.6634, 0.0047, 0.529], ["O", 0.6971, 0.4174, 0.8852], ["N", 0.3521, 0.0128, 0.7274], ["Y", 0.8721, 0.3234, 0.884], ["O", 0.9568, 0.966, 0.4878], ["O", 0.7098, 0.6696, 0.5936], ["Y", 0.2083, 0.8817, 0.7718], ["O", 0.7615, 0.5882, 0.9583], ["Zr", 0.6412, 0.0766, 0.9087], ["Y", 0.5864, 0.5462, 0.9267], ["O", 0.6437, 0.5882, 0.6909], ["O", 0.81, 0.3729, 0.8154], ["O", 0.015, 0.728, 0.5862], ["N", 0.5217, 0.8557, 0.6841], ["O", 0.0074, 0.2314, 0.9402], ["O", 0.8817, 0.5607, 0.6452], ["N", 0.9766, 0.6276, 0.8703], ["Y", 0.1695, 0.5481, 0.7403], ["O", 0.1018, 0.6491, 0.9813], ["O", 0.3761, 0.8389, 0.8214], ["O", 0.5518, 0.6661, 0.7911]]}, "definitions": "The barrier for holes is the channel's valence edge less the insulator's, and that for electrons is the insulator's conduction edge less the channel's. By our own rule, the glass's valence edge passes over one filled level for every 20 anions, which in oxides usually puts it 0.2 to 0.7 eV under the highest, and with nitrogen can put it further. Its conduction edge passes over up to as many empty levels that are spread over fewer than ten atoms.", "run_times": ["r²SCAN and HSE06 on the channel's crystal in our DFT code (8 atoms): 26 s on 16 vCPUs (Intel Xeon).", "melt, quench and vibrations of the glass with PET-MAD, 6 runs (103 atoms): 880 to 2,681 s each on 4 vCPUs (AMD EPYC, Intel Xeon).", "r²SCAN relaxation of the glass in our DFT code, 6 runs (103 atoms): 172 to 468 s each on 16 vCPUs (AMD EPYC, Intel Xeon).", "levels of the glass in our DFT code, once with HSE06 and twice with dielectric-dependent PBE0, 6 runs (103 atoms): 331 to 553 s each on 16 vCPUs (AMD EPYC, Intel Xeon).", "melt and quench of the insulator on the channel with PET-MAD, 10 runs (214 atoms): 528 to 1,082 s each on 16 vCPUs (AMD EPYC, Intel Xeon).", "r²SCAN relaxation of the stack in our DFT code, 10 runs (214 atoms): 134 to 259 s each on 16 vCPUs (AMD EPYC, Intel Xeon)."]}